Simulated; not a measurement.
{"formula": "C20H13BrClN3O", "space_group": "P-1", "property": "Bader charges", "method": {"name": "r²SCAN+rVV10, with Bader's analysis of the density", "program": "our DFT code", "known_error": "In our tests on over 100 crystals, our DFT code's and VASP's mean charges of an element differed by 0.01 e in the median, and by about 0.3 e at most, in perchlorates, where our DFT code's match a calculation with all the electrons."}, "notes": ["Sites are numbered by element in the order of the structure's list, and are given only where an element's atoms differ by 0.05 e or more.", "A Bader charge is not an oxidation state: in a salt it's usually smaller, and in an alloy it also counts how the atoms share the space.", "Our own script averages the atoms' charges, and gives any maximum of the density on a bond between two like atoms of a non-metal or metalloid to those atoms.", "The remaining notes are on the crystal's structure and ground state.", "In a crystal of molecules, the gap in r²SCAN+rVV10 was typically 35 to 45% narrower than by G₀W₀ in our tests."], "values": {"mean_charges_e": {"C": 0.18, "H": 0.07, "O": -1.17, "N": -0.99, "Br": -0.09, "Cl": -0.22}, "charges_of_unlike_sites_e": {"C1": 1.06, "C2": 0.74, "C3": 0.0, "C4": 0.0, "C5": 1.03, "C6": 0.61, "C7": -0.02, "C8": 0.02, "C9": 0.34, "C10": 0.0, "C11": -0.03, "C12": -0.02, "C13": 0.0, "C14": -0.13, "C15": -0.02, "C16": -0.01, "C17": -0.01, "C18": -0.04, "C19": -0.05, "C20": 0.01, "H1": 0.09, "H2": 0.06, "H3": 0.05, "H4": 0.06, "H5": 0.09, "H6": 0.05, "H7": 0.07, "H8": 0.08, "H9": 0.04, "H10": 0.08, "H11": 0.12, "H12": 0.05, "H13": 0.09, "N1": -0.71, "N2": -0.95, "N3": -1.31}, "mean_basin_volumes_Å3": {"C": 10.0, "H": 6.3, "O": 18.2, "N": 13.9, "Br": 37.8, "Cl": 28.6}}, "structure": {"cell": {"a": 9.334, "b": 9.577, "c": 10.024, "alpha": 109.84, "beta": 99.81, "gamma": 89.63}, "sites": [["C", "2i", 0.0221, 0.4471, 0.2845], ["C", "2i", 0.0432, 0.2898, 0.4055], ["C", "2i", 0.1019, 0.771, 0.6505], ["C", "2i", 0.1252, 0.5985, 0.7783], ["C", "2i", 0.1514, 0.8987, 0.6165], ["C", "2i", 0.1697, 0.5014, 0.8579], ["C", "2i", 0.1849, 0.7879, 0.2637], ["C", "2i", 0.1901, 0.7101, 0.7444], ["C", "2i", 0.1889, 0.6457, 0.2729], ["C", "2i", 0.3135, 0.4877, 0.9406], ["C", "2i", 0.3143, 0.873, 0.2959], ["C", "2i", 0.321, 0.5889, 0.3119], ["C", "2i", 0.346, 0.7537, 0.7983], ["C", "2i", 0.3593, 0.1722, 0.1049], ["C", "2i", 0.403, 0.8035, 0.9452], ["C", "2i", 0.4129, 0.2233, 0.2522], ["C", "2i", 0.4396, 0.7399, 0.7003], ["C", "2i", 0.4472, 0.8182, 0.336], ["C", "2i", 0.4493, 0.6755, 0.343], ["C", "2i", 0.4493, 0.1585, 0.005], ["H", "2i", 0.0813, 0.8292, 0.231], ["H", "2i", 0.0804, 0.9196, 0.5263], ["H", "2i", 0.3082, 0.3902, 0.9725], ["H", "2i", 0.3111, 0.9836, 0.2895], ["H", "2i", 0.3233, 0.478, 0.3167], ["H", "2i", 0.3454, 0.5849, 0.0374], ["H", "2i", 0.331, 0.817, 0.0223], ["H", "2i", 0.3407, 0.2357, 0.329], ["H", "2i", 0.3985, 0.4759, 0.8756], ["H", "2i", 0.3962, 0.7008, 0.586], ["H", "2i", 0.4057, 0.1152, 0.8906], ["H", "2i", 0.4482, 0.3696, 0.6267], ["H", "2i", 0.4527, 0.1142, 0.6395], ["O", "2i", 0.2588, 0.9804, 0.6803], ["N", "2i", 0.06, 0.4102, 0.8465], ["N", "2i", 0.0577, 0.559, 0.2394], ["N", "2i", 0.1064, 0.3956, 0.3771], ["Br", "2i", 0.1572, 0.1175, 0.0393], ["Cl", "2i", 0.1565, 0.2182, 0.5219]], "relaxed_in": "r²SCAN+rVV10", "starting_structure": "a measured one from the Crystallography Open Database"}, "ground_state": {"method": "r²SCAN+rVV10", "program": "our DFT code", "energy_above_hull_meV_per_atom": 318, "magnetic_order": "none"}, "run_times": {"this_property": ["Our DFT code, r²SCAN+rVV10 single point with Bader charges (78 atoms, 48 k-points): 65 s on 16 vCPUs (Intel Xeon)."]}}